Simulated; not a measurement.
{"formula": "HfIr3", "space_group": "Pm-3m", "property": "surface energy and work function", "of": {"face": "(1 0 0)", "termination": "half a plane of Ir, with HfIr at 1.97 Å beneath it as cut"}, "method": {"name": "r²SCAN on a slab", "program": "dft", "known_error": "In our r²SCAN tests, work functions were 0.2 eV too low on average and up to 0.7 (37 faces of 16 crystals), and five elements' mean surface energies within 21% of measurement; compounds' are untested."}, "notes": ["The surface stress is rough: in our test on one face of a metal, it went from 0.8 to 1.9 N/m with the mesh and the thickness.", "The cut leaves half of one plane on each side, and a face that ends in a whole plane can have very different values.", "The cut breaks 38.6 Ir–Ir (2.79 Å) and 25.7 Hf–Ir (2.79 Å) bonds per nm², for the two new faces together.", "The slab is bare and stoichiometric. A learned potential (PET-OMat) chose its cut and starting positions, from which r²SCAN relaxed it. A reconstruction may have been missed, and no other thickness was tried.", "The values leave out spin–orbit coupling."], "structure": {"cell": {"a": 3.942}, "sites": [["Hf", "1a", 0, 0, 0], ["Ir", "3c", 0, 0.5, 0.5]], "relaxed_in": "r²SCAN", "starting_structure": "a measured one from the Crystallography Open Database", "slab": {"atoms": 32, "thickness_A": 15.8, "surface_cell": {"a": 5.58, "b": 5.58, "gamma": 90.0}}}, "values": {"surface_energy_J_per_m2": 3.09, "work_function_eV": 4.55, "tensile_surface_stress_averaged_over_directions_N_per_m": 1.7, "outer_atoms_move_out_from_slab_middle_A": {"Ir": -0.24}}, "ground_state": {"method": "r²SCAN", "program": "dft", "energy_above_hull_meV_per_atom": 0, "magnetic_order": "none"}, "notes_on_the_results": {"notes": ["Another cut of this face gives 3.19 J/m², as the mean of its two sides."]}, "run_times": {"this_property": ["The learned potential PET-OMat, first guess at the structure, which DFT may not use (4 atoms): 10 s on 4 vCPUs (AMD EPYC).", "The learned potential PET-OMat, screening and relaxations of candidate slabs, 3 runs (at most 112 atoms): from 27 s (1 face) to 42 s (8 faces) on 16 vCPUs, summing to 1.8 min.", "r²SCAN relaxation in a fixed cell, 5 runs (cell with vacuum): from 18 s (16 atoms, 100 k-points, 4 steps) to 83 s (48 atoms, 35 k-points, 5 steps) on 16 vCPUs, summing to 3.6 min.", "r²SCAN single point, 7 runs: from 15 s (4 atoms, 3,332 k-points) to 89 s (28 atoms, 100 k-points, cell with vacuum) on 4 vCPUs, summing to 5.0 min.", "r²SCAN single point, 3 runs (cell with vacuum): from 51 s (24 atoms, 140 k-points) to 1.7 min (48 atoms, 70 k-points) on 16 vCPUs (AMD EPYC), summing to 3.6 min.", "Together these used 2.8 vCPU-hours.", "These runs were for 5 cuts of its faces together."]}}